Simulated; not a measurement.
{"formula": "KPH4", "space_group": "Cmcm", "property": "orbital make-up of the electronic states", "method": {"name": "r²SCAN, with Löwdin's projections of the states", "program": "our DFT code", "known_error": "In our tests on 61 crystals, our DFT code and VASP agreed within 0.05 eV on a centre and 1 point on a share nine times in ten, but another choice of orbitals often changes a share by 10 to 60% of itself, and typically moves a centre by 0.1 eV, or by 0.3 for an early metal's d and 0.7 for a metal's p."}, "notes": ["Our DFT code projects the states on free atoms' orbitals, made orthogonal by Löwdin's method, and our own script averages over energy, so counts and shares are approximate.", "A shell's centre is the mean energy of the middle 80% of its filled states, over all its element's atoms, and its marks are the means around their 10% and 90% points. Its count includes its share of the bonds, so a formally empty shell has one too.", "Energies are from the valence-band top, and states are counted down to −12 eV, or −17 for K 3p and P 3p. A shell may have gaps between its marks, so its centre is a mean and needn't be a level. Weight in a distant band can pull a mark far out, and the centre too.", "The shares of the highest filled and the lowest empty state are means over any states that are degenerate with them. Those within 0.3 eV can differ, since a flatter band nearby can outweigh that state.", "The remaining notes are on the crystal's structure and ground state.", "The gap in r²SCAN is typically 20 to 30% too narrow, by our tests."], "caution": "Some of these results are doubtful; see the notes after them.", "values": {"filled_shells": {"K 3p": {"electrons_per_atom": 6.0, "centre_eV": -14.45, "lower_mark_eV": -14.5, "upper_mark_eV": -14.3}, "P 3p": {"electrons_per_atom": 4.1, "centre_eV": -2.5, "lower_mark_eV": -5.3, "upper_mark_eV": -0.5}, "H 1s": {"electrons_per_atom": 1.0, "centre_eV": -6.92, "lower_mark_eV": -11.0, "upper_mark_eV": -4.4}}, "shares_within_0.3_eV_of_the_valence_band_top_percent": {"P 3p": 96, "the rest": 3}, "shares_within_0.3_eV_of_the_conduction_band_bottom_percent": {"H 1s": 29, "P 3p": 19, "the rest": 52}, "shares_of_the_highest_filled_state_percent": {"P 3p": 98, "the rest": 1}, "shares_of_the_lowest_empty_state_percent": {"H 1s": 30, "P 3p": 15, "the rest": 55}}, "structure": {"cell": {"a": 6.237, "b": 9.731, "c": 6.735}, "sites": [["K", "4c", 0, 0.1917, 0.25], ["P", "4c", 0, 0.8157, 0.25], ["H", "8f", 0, 0.4671, 0.5287], ["H", "8g", 0.1652, 0.917, 0.25]], "relaxed_in": "r²SCAN", "starting_structure": "a calculated one from the Alexandria database"}, "ground_state": {"method": "r²SCAN", "program": "our DFT code", "energy_above_hull_meV_per_atom": 30, "magnetic_order": "none"}, "notes_on_the_results": {"notes": ["The highest energy at which K 3p holds most of the states is −14.27 eV, and the next band begins 2.90 eV above that.", "The rest of the states lies in shells that aren't named, such as most elements' outer s, or in no orbital, as between the atoms. At the conduction-band bottom it is so large that the named shells are a poor description. Most metals' empty p shells aren't projected on, so their neighbours' counts and shares take in part of that weight."]}, "run_times": {"this_property": ["Our DFT code, r²SCAN single point with density of states (12 atoms, 100 k-points, 1,089-point k-mesh for the density of states): 12 s on 16 vCPUs (Intel Xeon)."]}}